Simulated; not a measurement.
{"formula": "CuAu5Si", "space_group": "P4/mmm", "property": "Mössbauer parameters", "of": {"nucleus": "197Au"}, "method": {"name": "r²SCAN", "program": "dft", "known_error": "Those of linear gold(I) were 11 to 38% too small, and those of square-planar gold(III) up to 1.9 mm/s off, most of all where the measured one is near zero."}, "notes": ["Spin–orbit coupling is left out, which can move the gradients at and beside Au. In our tests it moved some heavy elements' by next to nothing, and Bi's in Bi₂Se₃ by over half."], "caution": "Some of these results are doubtful; see the notes after them.", "values": {"sites": {"Au1": {"isomer_shift_mm_per_s": null, "quadrupole_splitting_mm_per_s": -0.38, "Vzz_1e21_V_per_m2": -3.59, "asymmetry": 0, "Vzz_axis": "along c"}, "Au2": {"isomer_shift_mm_per_s": null, "quadrupole_splitting_mm_per_s": -0.11, "Vzz_1e21_V_per_m2": -0.99, "asymmetry": 0.28, "Vzz_axis": "at right angles to c"}}}, "structure": {"cell": {"a": 4.145, "c": 6.878}, "sites": [["Cu", "1a", 0, 0, 0], ["Au", "1c", 0.5, 0.5, 0], ["Au", "4i", 0, 0.5, 0.2842], ["Si", "1b", 0, 0, 0.5]], "relaxed_in": "r²SCAN", "starting_structure": "a calculated one from the Alexandria database"}, "ground_state": {"method": "r²SCAN", "program": "dft", "energy_above_hull_meV_per_atom": 50, "magnetic_order": "none"}, "notes_on_the_results": {"notes": ["The parameters are for atoms at rest. Velocities are for the γ ray of 77.3 keV. The splitting has the sign of eQVzz, for the ground level's tabulated quadrupole moment Q of +547 mb (Stone, IAEA, INDC(NDS)-0833, 2021). A site's number counts its element's sites in the structure's order.", "At Au1 the isomer shift comes out as −0.45 mm/s.", "At Au2 the isomer shift comes out as +1.28 mm/s.", "At Au2, a coarser mesh of k-points changes the quadrupole splitting by 0.02 mm/s.", "By Löwdin's projections in the DFT code, Au1's d orbitals hold 9.79 electrons, and dxy + dx²−y² − (dxz + dyz)/2 − dz² is +0.01, with z along the axis of Vzz; Au2's d orbitals hold 9.68 electrons, and dxy + dx²−y² − (dxz + dyz)/2 − dz² is −0.09, with z along the axis of Vzz. These counts move charge from anions to cations, so they compare only between sites with like neighbours, and to about 0.03 electron. A positive imbalance makes Vzz more positive, but uneven p orbitals, which aren't counted, often outweigh it.", "The isomer shift is against a source in Pt, from the density at the nucleus by a straight line that is fitted to the measured shifts of 12 sites. It misses those by nearly a fifth of their range, so the shift isn't given as a value.", "The remaining notes are on the crystal's structure and ground state.", "Another structure of this formula, one from OQMD in space group P4/mmm too but with its atoms arranged differently, lies 16 meV per atom below the crystal."]}, "run_times": {"this_property": ["r²SCAN single point with electric field gradients (7 atoms, 3,200 k-points): 70 s on 4 vCPUs (Intel Xeon).", "r²SCAN single point with electric field gradients on a coarser k-mesh as a check (7 atoms, 1,536 k-points): 40 s on 4 vCPUs (Intel Xeon).", "r²SCAN single point (7 atoms, 720 k-points): 27 s on 4 vCPUs (Intel Xeon).", "Together these used 9.1 vCPU-minutes."]}}